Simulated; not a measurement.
{"formula": "Mg3(TeO3)2Br2", "space_group": "C2/m", "property": "electric field gradients and quadrupole couplings", "method": {"name": "r²SCAN+rVV10", "program": "dft", "known_error": "In our tests on 74 crystals, 83 quadrupole couplings of various elements lay typically 10% from the measured ones, and within 25% four times in five, though small ones can be far off."}, "notes": ["The gradients are for atoms at rest. Vzz is the tensor's principal value of largest size. A coupling is the size of eQVzz/h, for the isotope's tabulated quadrupole moment Q (Stone, IAEA, INDC(NDS)-0833, 2021). A site's number counts its element's sites in the structure's order.", "Spin–orbit coupling is left out, which can move the gradients at and beside Te. In our tests it moved some heavy elements' by next to nothing, and Bi's in Bi₂Se₃ by over half.", "The remaining notes are on the crystal's structure and ground state.", "The gap in r²SCAN+rVV10 is typically 20 to 30% too narrow, by our tests."], "values": {"sites": {"Mg1": {"Vzz_1e21_V_per_m2": 4.19, "asymmetry": 0.58, "isotope": "25Mg", "quadrupole_coupling_size_MHz": 20.2, "highest_NQR_line_MHz": 5.72}, "Mg2": {"Vzz_1e21_V_per_m2": -2.67, "asymmetry": 0.52, "isotope": "25Mg", "quadrupole_coupling_size_MHz": 12.8, "highest_NQR_line_MHz": 3.68}, "Te": {"Vzz_1e21_V_per_m2": -46.4, "asymmetry": 0.14}, "Br": {"Vzz_1e21_V_per_m2": 3.82, "asymmetry": 0.06, "Vzz_axis": "at 23° to its shortest bond (to Mg)", "isotope": "79Br", "quadrupole_coupling_size_MHz": 28.5, "highest_NQR_line_MHz": 14.3}, "O1": {"Vzz_1e21_V_per_m2": 10.9, "asymmetry": 0.23, "isotope": "17O", "quadrupole_coupling_size_MHz": 6.74, "highest_NQR_line_MHz": 2.0}, "O2": {"Vzz_1e21_V_per_m2": 10.8, "asymmetry": 0.18, "isotope": "17O", "quadrupole_coupling_size_MHz": 6.71, "highest_NQR_line_MHz": 2.0}}}, "structure": {"cell": {"a": 9.495, "b": 6.49, "c": 8.055, "beta": 112.03}, "sites": [["Mg", "2a", 0, 0, 0], ["Mg", "4i", 0.4375, 0, 0.1456], ["Te", "4i", 0.1495, 0, 0.7336], ["Br", "4i", 0.2774, 0, 0.3559], ["O", "4i", 0.3562, 0, 0.8714], ["O", "8j", 0.0839, 0.1951, 0.862]], "relaxed_in": "r²SCAN+rVV10", "starting_structure": "a calculated one, made by putting other elements into a structure from the Materials Project or the Crystallography Open Database and relaxing it with the learned potential PET-OMat"}, "ground_state": {"method": "r²SCAN+rVV10", "program": "dft", "energy_above_hull_meV_per_atom": 10, "magnetic_order": "none"}, "notes_on_the_results": {"notes": ["By Löwdin's projections, Br's p orbital along the axis of Vzz holds 1.89 electrons, and the two across it 1.91 each on average. These counts move charge from anions to cations, so they compare only between sites with like neighbours, and to about 0.03 electron. In our tests an imbalance of under 0.2 electron followed the gradient poorly."]}, "run_times": {"this_property": ["r²SCAN+rVV10 single point with electric field gradients (13 atoms, 192 k-points): 6 s on 16 vCPUs (AMD EPYC).", "r²SCAN+rVV10 single point (13 atoms, 192 k-points): 6 s on 16 vCPUs (AMD EPYC).", "Together these used 3.2 vCPU-minutes."]}}